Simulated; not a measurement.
{"formula": "KNbSe2", "space_group": "P6_3/mmc", "property": "relaxed structure and formation energy", "method": {"name": "r²SCAN", "program": "dft", "known_error": "On compounds other than oxides and halides in our tests, it missed measured formation enthalpies by 0.06 eV per atom and volumes by 1.6% on average. Its competing phases and elements may have used any of our builds. Put on one zero, their energies agreed within 0.13 meV per atom in nine of ten, but about one magnetic run in fifty ended in another state."}, "notes": ["A learned potential took the relaxation's first steps, and DFT finished it. No distortion of lower symmetry was looked for, except any that an order of spins or orbitals brings, so the crystal may be unstable against one.", "The hull is built from a list of measured and predicted phases of these elements, in the same method. Most of those were relaxed by a learned potential and then loosely by DFT, which in a few left the potential's cell as it was.", "In our tests the cohesive energies of 22 transition metals missed by 0.4 eV per atom on average, and a compound carries its elements' errors in proportion.", "The formation energy is relative to bcc K, bcc Nb and trigonal Se.", "Our list of phases has no other structure of this formula, so none was compared."], "values": {"formation_energy_eV_per_atom": -1.181, "energy_above_hull_meV_per_atom": 28, "cohesive_energy_eV_per_atom": 4.27, "band_gap_eV": 0.87, "gap_is_direct": false, "least_direct_gap_eV": 1.19, "density_g_per_cm3": 5.25, "volume_Å3_per_atom": 22.95, "magnetic_order": "none", "dimensions_of_bonding": 3, "is_polar": false, "nearest_neighbours_Å": {"Nb–Se": 2.64, "K–Se": 3.21}, "neighbours": {"K": "6 Se at 3.21 Å", "Nb": "6 Se at 2.64 Å [NbSe₆ trigonal prism]", "Se": "3 Nb at 2.64 Å and 3 K at 3.21 Å"}, "shortest_distances_of_other_pairs_Å": {"K–K": 3.61, "Nb–Nb": 3.61}, "lowest_mixture_of_other_formulas": [{"formula": "K3NbSe4", "space_group": "Pnma", "share_of_atoms": 0.6, "formation_energy_eV_per_atom": -1.336, "structure_is_from": "the Materials Project"}, {"formula": "KNb6Se8", "space_group": "P-3", "share_of_atoms": 0.375, "formation_energy_eV_per_atom": -1.086, "structure_is_from": "the Materials Project"}, {"formula": "Nb", "share_of_atoms": 0.025}], "energy_above_that_mixture_meV_per_atom": 28}, "measured": ["Measured: volume 22.34 Å³/atom (diffraction)."], "structure": {"cell": {"a": 3.614, "c": 16.232}, "sites": [["K", "2a", 0, 0, 0], ["Nb", "2b", 0, 0, 0.25], ["Se", "4f", "1/3", "2/3", 0.1501]], "relaxed_in": "r²SCAN", "before_relaxation": {"source": "a calculated one from the Materials Project", "space_group": "P6_3/mmc", "cell": {"a": 3.637, "c": 16.368}, "sites": [["K", "2a", 0, 0, 0], ["Nb", "2b", 0, 0, 0.25], ["Se", "4f", "1/3", "2/3", 0.1504]]}}, "notes_on_the_results": {"notes": ["Through its 6 Se, Nb shares edges with 6 Nb. That count leaves out K.", "The relaxed crystal is itself among the listed phases, one from the Materials Project, and the Materials Project or the COD lists a sample in its space group.", "No moments survive from a start with parallel spins.", "The band gap is indirect, from Γ to a point near k = (0.14, 0.14, 0). The least direct gap lies at K. Here k is in the reciprocal axes of the conventional cell.", "At its size, the gap in r²SCAN is typically 20 to 40% too narrow, by our tests, and can be under half the real one."]}, "run_times": {"relaxation_and_ground_state": ["The learned potential PET-MAD, first guess at the structure, which DFT may not use (8 atoms): 15 s on 4 vCPUs (Intel Xeon).", "r²SCAN single point, 3 runs (8 atoms): from 4 s (300 k-points) to 9 s (400 k-points) on 4 vCPUs, summing to 19 s.", "r²SCAN relaxation (8 atoms, 128 k-points, 5 steps): 7 s on 4 vCPUs (AMD EPYC).", "r²SCAN single point with band energies, 2 runs (8 atoms, 162 k-points): 9 s (bands at 14 k-points) and 11 s (bands at 91 k-points) on 4 vCPUs (AMD EPYC).", "Together these used 4.1 vCPU-minutes."]}}